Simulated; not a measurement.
{"formula": "LaTi(PO4)2", "space_group": "C2", "property": "magnetic ordering temperature, exchange couplings and magnons", "method": {"name": "r²SCAN+U (U = 1.4 eV on Ti) fit to collinear orders' energies, with a classical Monte Carlo", "program": "The DFT code and UppASD 6.0.2", "known_error": "On oxides and fluorides with a U it was mostly too low, and came within a quarter of the measured ordering temperature for 7 of 9 in our first test but only 1 of 11 in a second, where it gave 0.1 to 2 times the measured one, and it was far too high for a ferromagnetic iodide."}, "notes": ["These values belong to the calculated collinear order, which may well not be the real one, and another order would have others.", "The couplings are from the energies of collinear orders, with the relaxed crystal held. 10 runs were made, in cells of up to 24 atoms. The k-meshes have 30 to 45 points.", "They are fitted to E = −Σ J e·e over pairs of unit vectors, so a positive J favours parallel spins. There are 5 couplings, out to 9.1 Å, which take in those of longer bonds. The fit has no separate term for 3 bonds within that reach, the shortest at 8.01 Å, so their couplings are either missing or taken in by others. They have as many terms as there are energies, so nothing tests the fit.", "The model leaves out anisotropy, which can hold a collinear order against a small gain.", "The Curie–Weiss temperature is much rougher than an ordering temperature, and can have the wrong sign where couplings compete.", "A coupling's neighbours are the number of such pairs that an atom of its first site has, on average.", "With the same couplings, quantum spins S would have mean-field and Curie–Weiss temperatures (S + 1)/S times as large as these classical ones.", "With a U the couplings and magnons may still be too strong. Classical spins order too low, which can hide that in the temperature.", "The remaining notes are on the crystal's structure and ground state.", "r²SCAN+U can choose the wrong magnetic order, or give one to a crystal that really has none.", "A U can give moments to a compound with one d electron that really has none, as it does the metal SrVO₃, and VO₂, whose ions really pair."], "caution": "Some of these results are doubtful; see the notes after them.", "structure": {"cell": {"a": 8.006, "b": 5.265, "c": 7.361, "beta": 93.81}, "sites": [["La", "2a", 0, 0, 0], ["Ti", "2b", 0, 0.9575, 0.5], ["P", "4c", 0.1325, 0.4532, 0.2735], ["O", "4c", 0.0076, 0.2316, 0.2935], ["O", "4c", 0.0427, 0.7129, 0.2741], ["O", "4c", 0.2026, 0.4109, 0.0858], ["O", "4c", 0.2371, 0.9418, 0.5677]], "relaxed_in": "r²SCAN+U (U = 1.4 eV on Ti)", "starting_structure": "a calculated one from the Alexandria database"}, "values": {"neel_temperature_K": null, "mean_field_temperature_K": 2.4, "curie_weiss_temperature_K": -1.7, "model_keeps_the_order": false, "magnon_bandwidth_meV": null, "mean_spins_with_what_they_induce_μB": {"Ti": 1.0}, "chief_couplings": [{"pair": "Ti–Ti", "distance_Å": 4.79, "neighbours": 4, "spins": "half opposed", "J_meV": 0.04}, {"pair": "Ti–Ti", "distance_Å": 5.26, "neighbours": 2, "spins": "opposed", "J_meV": -0.31}, {"pair": "Ti–Ti", "distance_Å": 7.36, "neighbours": 2, "spins": "parallel", "J_meV": 0.0}, {"pair": "Ti–Ti", "distance_Å": 8.56, "neighbours": 4, "spins": "half opposed", "J_meV": 0.0}, {"pair": "Ti–Ti", "distance_Å": 9.05, "neighbours": 4, "spins": "opposed", "J_meV": 0.0}]}, "ground_state": {"method": "r²SCAN+U", "program": "dft", "energy_above_hull_meV_per_atom": 25, "magnetic_order": "antiferromagnetic"}, "notes_on_the_results": {"notes": ["All of one atom's couplings add up to: Ti +0.62 meV. In such a sum each counts as positive where it favours this order. In the model, parallel spins lie 0.53 meV per spin above this order, with the structure held.", "Cooled in UppASD, the model ends in a spiral or canted state, under 0.01 meV per spin below this order. That gain is 0.8% of the cooled state's energy. In that state the Ti–Ti pairs at 4.79 Å that are opposed in this order have a mean cosine of +0.11, and the Ti–Ti pairs at 4.79 Å that are parallel in this order have a mean cosine of 0.00.", "In a classical Monte Carlo (UppASD) the cooled state orders at 0.30 K, against 2.4 K in mean field. Since that state isn't the collinear order that was calculated, only the mean-field figure, which is nearly the same for both, is given as a value. In two directions or three the order has next to no stiffness against a slow twist, since its couplings are weak there, or cancel. The Monte Carlo's figure then rests on what little holds the order together, and on the shape of the sample that was simulated, so it isn't given as a value. Whether and where the real crystal orders would also depend on quantum fluctuations and on the anisotropy, which is left out."]}, "run_times": {"this_property": ["r²SCAN+U single point, 6 runs (24 atoms, spin-polarised): from 12 s (36 k-points) to 19 s (45 k-points) on 16 vCPUs (AMD EPYC), summing to 88 s.", "r²SCAN+U single point, 4 runs (24 atoms, spin-polarised): from 24 s (30 k-points) to 32 s (32 k-points) on 4 vCPUs (AMD EPYC), summing to 1.9 min.", "UppASD, classical Heisenberg Monte Carlo temperature scan with the model's ground state and spin waves (2 spins and 16 couplings per cell, supercells of some thousands of spins): 71 s on 16 vCPUs (AMD EPYC).", "Together these used 50 vCPU-minutes."]}}